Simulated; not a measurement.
{"fragment": "CHCHNH2", "formula": "C2H4N", "face": "NiSi(010)", "about": "Part of a network of reactions for the thermal atomic layer deposition of NiSi on itself. The slab was cut from the crystal at rev-vdW-DF2's lattice (a = 5.156, b = 3.364, c = 5.600 Å), and is 6.7 Å thick, with its lowest 40% of atoms held and Ni and Si outermost. In rev-vdW-DF2 its surface energy is 16% above that of the lowest face that was tried, (111), at chemical potentials midway between those of the film's equilibria with its two neighbouring solids. In rev-vdW-DF2's tests of this slab with Cl, CO and an adatom, a finer k-mesh than the energies' moved an energy of adsorption by up to 0.01 eV (0.9%), a wider cell (where the site was the same) by 0.05 eV (3.9%), and more held layers by 0.03 eV (2.3%), where the percentages are of those energies' mean size. Large adsorbates in the wide cell also shift the top atoms sideways, by up to 0.5 Å, which those tests don't cover. ", "method": "Plane-wave PAW DFT. rev-vdW-DF2 made the structures and vibrations, from starts that learned potentials proposed, and r²SCAN+rVV10, optB88-vdW and RPBE are single points on those structures. optB88-vdW is close kin to rev-vdW-DF2, so their agreement shows little, and RPBE has no dispersion, so it binds large fragments too weakly. A star marks what is adsorbed. Each fragment is alone in its cell on a clean face, where a film that grows is crowded and rough. Energies are electronic, with no zero-point energy unless they say so. The slab is Ni40Si40, with its lowest 32 atoms held, in a cell of 1.16 nm² by 22.5 Å, with a dipole correction. Its k-mesh is 2×2 shifted for structures and 3×3 shifted for energies, which are extrapolated from a Gaussian smearing of 0.2 eV. Each energy had a search for lower electronic states. rev-vdW-DF2's also tested for a magnet, and the other methods have spin only where it found one. Free molecules and solids were relaxed in rev-vdW-DF2 too, in cells and meshes of their own, and each method has one cutoff for them and the slab. Atoms count as bonded within 1.22 times the sum of their covalent radii plus 0.1 Å, and hollows of different stacking aren't told apart. Wavenumbers are with the slab held still, so by the reduced mass the stretch of a bond to one of its atoms is too low, by up to about half where that atom is much the lighter.", "search": "The learned potential PET-MAD relaxed 112 starts, which were made by docking it at random sites. It then tried 64 changes to the lowest. Another learned potential relaxed 144 more starts. DFT relaxed 5 of the proposed structures.", "known_errors": ["Against 9 binding energies of H, O and small molecules on Ru, Rh and Ir, derived from measurements, the mean absolute error was 0.33 eV (29% of the mean size) in rev-vdW-DF2, 0.49 (43%) in r²SCAN+rVV10, 0.33 (29%) in optB88-vdW and 0.29 (25%) in RPBE. In rev-vdW-DF2, all of them were too strong. RPBE's error is mostly that of NH₃ and two alkanes, which it binds too weakly or not at all. In rev-vdW-DF2, 7 differences between them of over 0.2 eV (0.61 on average) were 25% off, and 100% had the right sign. So rev-vdW-DF2 missed our pass mark (0.2 eV and 25%, with differences under 50% off and 85% right in sign). Trends between faces are barely tested. No measured case had a halogen, a precursor or a large ligand, or was on Mo or a compound.", "A random 75 early fragments were searched again, about three times as hard and from another seed. In rev-vdW-DF2 that found a state over 0.1 eV lower (3% of a mean formation energy) in 6 of them, by at most 0.8 eV. The larger ones among them had had about 50 to 65 starts on PET-MAD, where later ones have 112."], "formation_energy_eV": {"reaction": "2 CH4(g) + NH3(g) → CHCHNH2* + 3.5 H2(g)", "rev-vdW-DF2": 1.44, "r²SCAN+rVV10": 1.44, "optB88-vdW": 1.47, "RPBE": 2.63, "range": "1.19 eV, 68% of their mean size (0.03 eV without RPBE)", "signs": "agree"}, "in_rev-vdW-DF2": {"bonded": "C to 1 Ni and 1 Si; C to 1 Si; N to 1 Si", "bonds_to_the_slab_Å": {"C1–Si(s)": [1.87], "C1–Ni(s)": [2.07], "C3–Si(s)": [1.93], "N5–Si(s)": [2.0]}, "own_bonds_Å": {"C1–H2": 1.1, "C1–C3": 1.5, "C3–H4": 1.11, "C3–N5": 1.56, "N5–H6": 1.03, "N5–H7": 1.03}, "bader_charge_e": -1.59, "bader_charges_e": {"C1": -0.87, "H2": 0.01, "C3": -0.36, "H4": 0.02, "N5": -1.16, "H6": 0.38, "H7": 0.39}, "work_function_eV": {"clean": 5.01, "with_it": 4.22}, "d_band_centre_of_the_bonded_atoms_when_clean_eV": -1.77, "largest_move_of_a_slab_atom_Å": 0.2, "poses_and_their_eV_above_it_on_the_structures_mesh": [["C to 1 Ni and 1 Si; C to 1 Si; N to 1 Si", 0.0], ["C to 1 Si; N to 1 Si", 0.07], ["C to 1 Si; N to 1 Si", 0.14], ["C to 2 Si; C to 1 Ni; N to 1 Si", 0.24], ["C to 1 Ni and 1 Si; C to 1 Ni; N to 1 Si", 0.31]], "structure_Å": "C1 0.00 0.00 1.40; H2 0.48 -0.27 2.35; C3 -1.06 1.05 1.51; H4 -1.69 0.90 2.40; N5 -0.51 2.50 1.68; H6 -1.23 3.06 2.17; H7 0.33 2.47 2.28; Si(s) -0.05 -1.36 0.12; Ni(s) 1.49 0.31 -0.01; Si(s) -2.18 1.15 -0.06; Si(s) 0.03 3.51 0.03"}, "run_times": ["a search for a fragment's poses with the learned potential PET-MAD (87 atoms): 667 s on 16 vCPUs (Intel Xeon).", "relaxations with a learned potential, and not DFT (87 atoms): 18 s on one shared H100.", "rev-vdW-DF2 relaxation of a slab, 6 runs (80 to 87 atoms): 40 to 104 s each on 16 vCPUs (AMD EPYC, Intel Xeon).", "rev-vdW-DF2 single point on a slab, with a search for lower electronic states, 4 runs (80 to 87 atoms): 25 to 501 s each on 16 vCPUs (AMD EPYC, Intel Xeon).", "r²SCAN+rVV10 single point on a slab, with a search for lower electronic states, 2 runs (80 to 87 atoms): 126 to 243 s each on 16 vCPUs (AMD EPYC, Intel Xeon).", "optB88-vdW single point on a slab, with a search for lower electronic states, 2 runs (80 to 87 atoms): 48 to 73 s each on 16 vCPUs (AMD EPYC, Intel Xeon).", "RPBE single point on a slab, with a search for lower electronic states, 2 runs (80 to 87 atoms): 28 to 67 s each on 16 vCPUs (AMD EPYC, Intel Xeon).", "rev-vdW-DF2 force constants of an adsorbate by finite differences in the DFT code, 2 runs (87 atoms): 342 to 405 s each on 16 vCPUs (AMD EPYC)."]}